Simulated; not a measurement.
{"formula": "TaMoC", "space_group": "P4/nmm", "property": "surface energy and work function", "of": {"face": "(0 0 1)", "termination": "TaC, with Mo at 2.09 Å beneath it as cut"}, "method": {"name": "r²SCAN on a slab", "program": "dft", "known_error": "In our r²SCAN tests, work functions were 0.2 eV too low on average and up to 0.7 (37 faces of 16 crystals), and five elements' mean surface energies within 21% of measurement; compounds' are untested."}, "notes": ["The surface stress is rough: in our test on one face of a metal, it went from 0.8 to 1.9 N/m with the mesh and the thickness.", "The cut breaks 39.9 Ta–Ta (3.15 Å) and 19.9 Ta–C (2.16 Å) bonds per nm², for the two new faces together.", "The slab is bare and stoichiometric. A learned potential (PET-OMat) chose its cut and starting positions, from which r²SCAN relaxed it. A reconstruction may have been missed, and no other thickness was tried.", "The values leave out spin–orbit coupling."], "structure": {"origin_choice": 2, "cell": {"a": 3.168, "c": 7.684}, "sites": [["Ta", "2c", 0.25, 0.25, 0.1437], ["Mo", "2c", 0.25, 0.25, 0.587], ["C", "2c", 0.25, 0.25, 0.8627]], "relaxed_in": "r²SCAN", "starting_structure": "a guess, made by putting other elements into another crystal's structure, and relaxing or resizing it with learned potentials", "slab": {"atoms": 12, "thickness_A": 15.4, "surface_cell": {"a": 3.17, "b": 3.17, "gamma": 90.0}}}, "values": {"surface_energy_J_per_m2": 2.17, "work_function_eV": 3.98, "tensile_surface_stress_averaged_over_directions_N_per_m": 7.1, "outer_atoms_move_out_from_slab_middle_A": {"Ta": -0.16, "C": 0.08}}, "ground_state": {"method": "r²SCAN", "program": "dft", "energy_above_hull_meV_per_atom": 3, "magnetic_order": "none"}, "run_times": {"this_property": ["The learned potential PET-OMat, first guess at the structure, which DFT may not use (6 atoms): 7 s on 4 vCPUs (Intel Xeon).", "The learned potential PET-OMat, screening and relaxations of candidate slabs, 3 runs (at most 112 atoms): from 26 s (1 face) to 2.3 min (14 faces) on 16 vCPUs (AMD EPYC), summing to 3.4 min.", "r²SCAN relaxation in a fixed cell, 4 runs (cell with vacuum): from 10 s (12 atoms, 144 k-points, 6 steps) to 92 s (60 atoms, 30 k-points, 6 steps) on 16 vCPUs (AMD EPYC), summing to 2.7 min.", "r²SCAN single point, 4 runs: from 21 s (12 atoms, 1,512 k-points) to 2.3 min (60 atoms, 72 k-points, cell with vacuum) on 16 vCPUs (AMD EPYC), summing to 3.8 min.", "r²SCAN single point, 4 runs: from 19 s (6 atoms, 2,916 k-points) to 54 s (6 atoms, 3,016 k-points) on 4 vCPUs (AMD EPYC), summing to 2.2 min.", "Together these used 2.8 vCPU-hours.", "These runs were for 4 cuts of its faces together."]}}